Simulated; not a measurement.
{"formula": "Tc", "space_group": "P6_3/mmc", "property": "relaxed structure and ground state", "method": {"name": "revPBE+D3", "program": "dft", "in_general": "The crystal is relaxed with density functional theory in a plane-wave PAW code, using revPBE+D3, with spin. That is revPBE, a GGA functional, with the D3(BJ) correction for dispersion forces. DFT starts from a learned potential's guess (PET-MAD or PET-OMat) where that lies near the starting structure, and from the starting structure too where the guess goes far. A few collinear magnetic orders are tried wherever a moment survives, and the relaxation keeps the starting symmetry unless such an order lowers it. All this is at 0 K, for perfectly ordered crystals, without zero-point energy, spin–orbit coupling or a Hubbard U."}, "notes": ["Technetium has no stable isotope, so this crystal is radioactive."], "values": {"volume_Å3_per_atom": 13.92, "density_g_per_cm3": 11.68, "formation_energy_eV_per_atom": 0.0, "band_gap_eV": 0.0, "magnetic_order": "none"}, "structure": {"cell": {"a": 2.718, "c": 4.35}, "sites": [["Tc", "2c", "1/3", "2/3", 0.25]], "relaxed_in": "revPBE+D3", "starting_structure": "a measured one from the Crystallography Open Database", "before_relaxation": {"space_group": "P6_3/mmc", "cell": {"a": 2.74, "c": 4.398}, "sites": [["Tc", "2c", "1/3", "2/3", 0.25]]}}, "measured": ["Measured at an unlisted temperature: a = 2.740 Å and c = 4.398 Å (Trzebiatowski and Rudzinski, Journal of the Less-Common Metals 6, 244, 1964; COD 1541062). The relaxed volume is 2.7% smaller."], "notes_on_the_results": {"notes": ["Relaxed Tc: space group P6_3/mmc, 2 atoms in the primitive cell, 13.92 Å³ per atom, 11.68 g/cm³", "Neighbours: Tc has 12 Tc (6 at 2.68 and 6 at 2.72 Å) [anticuboctahedron].", "Formation energy: 0.000 eV per atom, from hcp Tc (space group P6_3/mmc).", "Magnetism: no moments. No lower state came from starting with parallel spins.", "Band gap (revPBE+D3): none, so it is a metal. The density of states at the Fermi level, averaged over about 0.1 eV, is 0.91 per eV per atom."]}, "run_times": {"this_calculation": ["revPBE+D3 single point, 3 runs (2 atoms): from 1 s (384 k-points, spin-polarised) to 4 s (2,560 k-points, spin-polarised, light settings) on 4 vCPUs (AMD EPYC), summing to 6 s.", "revPBE+D3 relaxation, 2 runs (2 atoms): 9 s (3,888 k-points, 6 steps) and 27 s (8,640 k-points, 5 steps) on 4 vCPUs.", "revPBE+D3 single point with band energies (2 atoms, 1,764 k-points, bands at 502 k-points): 2 s on 4 vCPUs (AMD EPYC).", "s-dftd3, D3 dispersion energies at several volumes (2 atoms): 1 s on 4 vCPUs (AMD EPYC).", "Together these used 3.0 vCPU-minutes."]}}